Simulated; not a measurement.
{"formula": "Ba2GeTe4", "space_group": "Ama2", "property": "band gap", "method": {"name": "HSE06, without phonons or spin–orbit coupling, but for the values that name the coupling", "program": "dft", "known_error": "In our tests on 150 semiconductors to which it gave 1 to 4 eV, HSE06 missed the measured gap by 0.3 eV on average, and was up to about 1 eV too narrow in ionic ones."}, "notes": ["The change that spin–orbit coupling makes to the gap is from HSE06 made self-consistent with it.", "In our tests on 16 gaps under 4 eV, HSE06 with the coupling was 0.2 eV narrower than measured on average, and it can be 1 eV narrower in an ionic crystal.", "Coordinates of k are in the reciprocal axes of the conventional cell."], "values": {"band_gap_eV": 1.32, "gap_type": "indirect", "valence_top_at": "Γ", "conduction_bottom_at": "zone-boundary point k = (0, 1, 0)", "least_direct_gap_eV": 1.46, "least_direct_gap_at": "zone-boundary point k = (0, 1, 0)", "band_gap_with_spin_orbit_eV": 1.07, "least_direct_gap_with_spin_orbit_eV": 1.41}, "structure": {"cell": {"a": 11.383, "b": 11.529, "c": 8.26}, "sites": [["Ba", "4a", 0, 0, 0], ["Ba", "4b", 0.25, 0.1984, 0.4372], ["Ge", "4b", 0.25, 0.2781, 0.9632], ["Te", "4b", 0.25, 0.0798, 0.8104], ["Te", "4b", 0.25, 0.4317, 0.7321], ["Te", "8c", 0.0583, 0.2922, 0.1345]], "relaxed_in": "r²SCAN+rVV10", "starting_structure": "a calculated one, made by putting other elements into a structure from the Materials Project or the Crystallography Open Database and relaxing it with the learned potential PET-OMat"}, "ground_state": {"method": "r²SCAN+rVV10", "program": "dft", "energy_above_hull_meV_per_atom": 37, "band_gap_eV": 0.91, "band_gap_with_spin_orbit_eV": 0.7, "magnetic_order": "none"}, "run_times": {"this_property": ["HSE06 single point (14 atoms, 32 k-points): 19 s on 32 vCPUs (AMD EPYC).", "HSE06 single point (14 atoms, 8 k-points): 24 s on 16 vCPUs (Intel Xeon).", "HSE06+SOC single point (14 atoms, 8 k-points): 90 s on 16 vCPUs (AMD EPYC).", "Together these used 41 vCPU-minutes."]}}